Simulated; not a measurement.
{"formula": "EuTiO3Cl", "space_group": "C2/m", "property": "magnetic ordering temperature, exchange couplings and magnons", "method": {"name": "r²SCAN+U (U = 5.4 eV on Eu) linear response, with a classical Monte Carlo", "program": "The DFT code and UppASD 6.0.2", "known_error": "Our tests had too few crystals with such spins to give its error."}, "notes": ["These values belong to the calculated collinear order, which may well not be the real one, and another order would have others.", "The spins are turned slightly, with all the electrons free to relax, and the energy is mapped on E = −Σ J e·e over pairs of unit vectors, so a positive J favours parallel spins.", "The response is on a k-mesh of 135 points, with 132 empty bands and a smearing of 0.05 eV.", "The Curie–Weiss temperature is much rougher than an ordering temperature, and can have the wrong sign where couplings compete.", "With the same couplings, quantum spins S would have mean-field and Curie–Weiss temperatures (S + 1)/S times as large as these classical ones.", "The model leaves out the spins' dipolar energy, which matters where they order at a few kelvin.", "With a U the couplings and magnons may still be too strong. Classical spins order too low, which can hide that in the temperature.", "The remaining notes are on the crystal's structure and ground state.", "r²SCAN puts Eu's filled 4f levels too high, which narrows the gap of a compound of divalent Eu or closes it, and its volume can be 5% too small. It also binds trivalent Eu too weakly, by about 0.6 eV for each Eu atom beyond its usual error, in our test against measurement.", "Beside the open 4f shell of trivalent Ce, Eu or Yb, the gap in r²SCAN usually opens at the 4f levels, and was 4 to 8 times too narrow in our tests on five oxides.", "r²SCAN can choose the wrong magnetic order, or give one to a crystal that really has none."], "caution": "Some of these results are doubtful; see the notes after them.", "values": {"curie_temperature_K": null}, "structure": {"cell": {"a": 9.778, "b": 3.904, "c": 10.104, "beta": 106.62}, "sites": [["Eu", "4i", 0.2209, 0, 0.2043], ["Ti", "4i", 0.3803, 0, 0.5658], ["O", "4i", 0.168, 0, 0.4389], ["O", "4i", 0.3521, 0, 0.7411], ["O", "4i", 0.4233, 0, 0.3794], ["Cl", "4i", 0.112, 0, 0.9017]], "relaxed_in": "r²SCAN", "starting_structure": "a calculated one from the Materials Project"}, "ground_state": {"method": "r²SCAN", "program": "dft", "energy_above_hull_meV_per_atom": 0, "magnetic_order": "ferromagnetic", "kind_of_order_is_decided_in_this_method": false}, "notes_on_the_results": {"notes": ["None of the figures below is given as a value, since its Eu has the moment of the trivalent ion, whose real orbital moment cancels its spin, so that the real crystal may lack the model's spins on Eu.", "In this calculation it is an insulator. Its spins are Eu 6.00 μB, with what they induce around them.", "The chief couplings in meV, each with the first atom's number of such neighbours: Eu–Eu −0.41 (2 at 3.90 Å), +0.03 (2 at 4.75 Å), +0.04 (4 at 5.26 Å), +0.02 (2 at 6.16 Å).", "All of one atom's couplings add up to: Eu −0.60 meV. The model fades them out between 7 and 14 Å, and each sum is of the faded ones, though the chief couplings are given whole.", "Cooled in UppASD, the model ends in a spiral or canted state, 0.73 meV per spin below this order. In that state the Eu–Eu pairs at 3.90 Å that are parallel in this order have a mean cosine of −1.00, and the Eu–Eu pairs at 5.26 Å that are parallel in this order have a mean cosine of 0.00.", "In a classical Monte Carlo (UppASD) the cooled state orders at 0.87 K, against 3.3 K in mean field. That state isn't the collinear order that was calculated. Couplings from small turns may not hold so far from the calculated order, so they suggest only that turning some spins would lower it. In two directions or three the order has next to no stiffness against a slow twist, since its couplings are weak there, or cancel. The Monte Carlo's figure then rests on what little holds the order together, and on the shape of the sample that was simulated, so it isn't given as a value. Whether and where the real crystal orders would also depend on quantum fluctuations and on the anisotropy, which is left out. The Curie–Weiss temperature is −2.3 K.", "In our tests this response put near neighbours' couplings up to about 4 meV too far in favour of the order that it started from. With couplings as weak as these, that can decide whether the order is stable, and raise its temperature and its magnons' energies and speeds.", "The remaining notes are on the crystal's structure and ground state.", "Its Eu has a moment of about 6 μB, which marks it as trivalent, or nearly so. The real trivalent ion has no moment in its ground state, since its orbital moment, which is left out here, cancels its spin. r²SCAN also puts its one empty majority-spin 4f level at or just above the Fermi level, which closes any real gap or makes it far too narrow.", "The magnetic order is undecided, since the lowest states are too close to rank with confidence.", "The gap depends on the order: in r²SCAN and on the same k-points, another state, with opposed spins and no net moment, has a gap that is 0.06 eV wider."]}, "run_times": {"this_property": ["r²SCAN+U single point (12 atoms, 98 k-points, spin-polarised, light settings): 24 s on 4 vCPUs (AMD EPYC).", "r²SCAN+U single point with exchange couplings (12 atoms, 135 k-points, spin-polarised): 3.2 min on 16 vCPUs (AMD EPYC).", "UppASD, classical Heisenberg Monte Carlo temperature scan with the model's ground state (2 spins and 120 couplings per cell, supercells of some thousands of spins): 31 s on 16 vCPUs (AMD EPYC).", "Together these used 61 vCPU-minutes."]}}